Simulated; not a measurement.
{"formula": "NiTe2Se2", "space_group": "C2/m", "property": "Bader charges", "method": {"name": "r²SCAN+rVV10, with Bader's analysis of the density", "program": "our DFT code", "known_error": "In our tests on over 100 crystals, our DFT code's and VASP's mean charges of an element differed by 0.01 e in the median, and by about 0.3 e at most, in perchlorates, where our DFT code's match a calculation with all the electrons."}, "notes": ["A Bader charge is not an oxidation state: in a salt it's usually smaller, and in an alloy it also counts how the atoms share the space.", "Our own script averages the atoms' charges, and gives any maximum of the density on a bond between two like atoms of a non-metal or metalloid to those atoms.", "Electrons between the atoms, as in an electride, count as an atom's unless the density has a maximum there.", "The values leave out spin–orbit coupling."], "caution": "The crystal's structure or ground state is in some doubt; see the notes after the results.", "structure": {"cell": {"a": 10.158, "b": 3.88, "c": 6.453, "beta": 95.17}, "sites": [["Ni", "2a", 0, 0, 0], ["Te", "4i", 0.3912, 0, 0.7805], ["Se", "4i", 0.1449, 0, 0.7282]], "relaxed_in": "r²SCAN+rVV10", "starting_structure": "a calculated one from the Alexandria database"}, "values": {"mean_charges_e": {"Ni": 0.23, "Te": 0.29, "Se": -0.4}, "mean_basin_volumes_Å3": {"Ni": 12.1, "Te": 28.8, "Se": 28.4}}, "ground_state": {"method": "r²SCAN+rVV10", "program": "our DFT code", "energy_above_hull_meV_per_atom": 107, "magnetic_order": "ferromagnetic", "kind_of_order_is_decided_in_this_method": false}, "notes_on_the_results": {"notes": ["The remaining notes are on the crystal's structure and ground state.", "The magnetic order is undecided, since the lowest states are too close to rank with confidence. DFT often gives a metal weak moments that the real one lacks, so this one's may not be real."]}, "run_times": {"this_property": ["Our DFT code, r²SCAN+rVV10 single point with Bader charges (5 atoms, 750 k-points, spin-polarised): 48 s on 16 vCPUs (Intel Xeon)."]}}